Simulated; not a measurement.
{"formula": "ZrZnIn2", "space_group": "P4/mmm", "property": "orbital make-up of the electronic states", "method": {"name": "r²SCAN, with Löwdin's projections of the states", "program": "our DFT code", "known_error": "In our tests on 61 crystals, our DFT code and VASP agreed within 0.05 eV on a centre and 1 point on a share nine times in ten, but another choice of orbitals often changes a share by 10 to 60% of itself, and typically moves a centre by 0.1 eV, or by 0.3 for an early metal's d and 0.7 for a metal's p."}, "notes": ["Our DFT code projects the states on free atoms' orbitals, made orthogonal by Löwdin's method, and our own script averages over energy, so counts and shares are approximate.", "A shell's centre is the mean energy of the middle 80% of its filled states, over all its element's atoms, and its marks are the means around their 10% and 90% points. Its count includes its share of the bonds, so a formally empty shell has one too.", "In our tests against measurement (in arXiv:1505.05245 and arXiv:2007.11150), r²SCAN put the d states of Zn and Cd 1.6 to 3.2 eV too high.", "Energies are from the Fermi level, and states are counted down to −17 eV. A shell may have gaps between its marks, so its centre is a mean and needn't be a level. Weight in a distant band can pull a mark far out, and the centre too.", "Densities of states are of both spins, and are converged to about 5%, except beside narrow peaks and in dips. Those at the Fermi level are averaged over about 0.1 eV, so beside a steep edge they take in its tail.", "The rest of the states lies in shells that aren't named, such as most elements' outer s, or in no orbital, as between the atoms. Most metals' empty p shells aren't projected on, so their neighbours' counts and shares take in part of that weight.", "These states are calculated without spin–orbit coupling, which would split In 5p."], "values": {"filled_shells": {"Zr 4d": {"electrons_per_atom": 3.5, "centre_eV": -2.17, "lower_mark_eV": -5.7, "upper_mark_eV": -0.5}, "Zn 3d": {"electrons_per_atom": 10.0, "centre_eV": -7.73, "lower_mark_eV": -7.9, "upper_mark_eV": -7.6}, "In 5s": {"electrons_per_atom": 1.1, "centre_eV": -6.42, "lower_mark_eV": -9.3, "upper_mark_eV": -3.1}, "In 5p": {"electrons_per_atom": 2.4, "centre_eV": -3.68, "lower_mark_eV": -7.9, "upper_mark_eV": -1.3}}, "states_at_the_fermi_level_per_eV_per_atom": 0.25, "mean_states_per_eV_per_atom_in_ranges_from_the_fermi_level": {"−1.5 to 0 eV": 0.34, "−0.3 to 0 eV": 0.27, "0 to 0.3 eV": 0.23, "0 to 1.5 eV": 0.48}, "shares_at_the_fermi_level_percent": {"Zr 4d": 59, "In 5p": 25, "In 5s": 3, "Zn 3d": 1, "the rest": 11}, "states_at_the_fermi_level_per_eV_per_atom_of_its_element": {"Zr 4d": 0.59, "Zn 3d": 0.007, "In 5s": 0.017, "In 5p": 0.13}}, "structure": {"cell": {"a": 4.32, "c": 4.285}, "sites": [["Zr", "1a", 0, 0, 0], ["Zn", "1c", 0.5, 0.5, 0], ["In", "2e", 0, 0.5, 0.5]], "relaxed_in": "r²SCAN", "starting_structure": "a calculated one from the Alexandria database"}, "ground_state": {"method": "r²SCAN", "program": "our DFT code", "energy_above_hull_meV_per_atom": 7, "magnetic_order": "none"}, "notes_on_the_results": {"notes": ["Within 1.5 eV of the Fermi level the density of states, per eV and atom and averaged over about 0.1 eV, is highest (0.81) at +1.10 eV. Within 1.5 eV of the Fermi level it is lowest (0.22) at +0.25 eV."]}, "run_times": {"this_property": ["Our DFT code, r²SCAN single point with density of states (4 atoms, 8×8×8 k-mesh, 15×15×15 k-mesh for the density of states): 20 s on 4 vCPUs (AMD EPYC)."]}}